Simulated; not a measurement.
{"formula": "SrLaGaO4", "space_group": "I4mm", "property": "point defect", "of": {"defect": "Fe on Ga's site"}, "method": {"name": "r²SCAN supercell at one k-point, searched from several starting structures in PBEsol, relaxed in VASP, given its energies by single points in our DFT code, corrected for its size, and set against HSE06's band edges", "program": "VASP 6.6.1 for the supercells' structures, with our DFT code for their energies, our DFT code for the band edges and the permittivity, and pydefect 0.10.1 for the correction", "known_error": "Twenty-nine levels of Ti to Cu, nearly all in tetrahedral semiconductors, were 0.2 eV from measured ones on average, but both in gaps of over 3.5 eV were 0.8 too high; formation energies were 0.5 eV off for Schottky and Frenkel pairs, nearly all in halides, and a like calculation of neutral oxygen vacancies was 0.8 eV off. All those tests but the oxygen vacancies' had VASP's energies for the supercells, and not our DFT code's. The cells weren't relaxed again in our DFT code, which would usually change the energies only slightly. A capture's relaxation and emission peak are more sensitive to that."}, "notes": ["Charges from +3 to −3 were calculated, in a supercell of 63 atoms whose images lie 10.3 Å apart. There, at one mean-value k-point, away from Γ, VASP relaxed 36 defect structures with PBEsol, and then, with r²SCAN, the best at each charge that the defect held. A relaxation stops, often at its first step in the second functional, once it is predicted to gain under 4 meV more in the first or 8 meV in the second, and that gain is counted. One that runs out of steps may have up to 50 meV left. The size correction (after Kumagai and Oba) uses a static permittivity of 21 to 29 by axis.", "The remaining notes are on the crystal's structure and ground state.", "The gap in r²SCAN is typically 20 to 30% too narrow, by our tests."], "caution": "Some of these results are doubtful; see the notes after them.", "values": {"host_band_gap_eV": 4.79, "stable_charges": [2, 1, 0, -1], "further_charges_may_be_stable": true, "transition_levels": [{"charges": "+2/+1", "above_valence_band_eV": 1.66, "below_conduction_band_eV": 3.12}, {"charges": "+1/0", "above_valence_band_eV": 2.06, "below_conduction_band_eV": 2.72}, {"charges": "0/-1", "above_valence_band_eV": 3.92, "below_conduction_band_eV": 0.86}], "formation_energy_with_fermi_level_at_valence_band_top_eV": {"+2": -3.46, "+1": -1.8, "0": 0.26, "-1": 4.18, "-2": 9.58}, "formation_energy_with_fermi_level_in_mid_gap_eV": 0.26, "growth_for_these_energies": {"favours_the_defect": "most", "chemical_potentials_from_elements_at_0_K_eV": {"Fe": -2.48, "Ga": -3.3}, "in_equilibrium_with": ["solid SrLaFeO₄ from our own calculations"]}, "unpaired_electrons": {"+2": 3, "+1": null, "0": 5, "-1": 4}, "capture_of_a_carrier": {"charge_before": 1, "captures": "electron", "zero_phonon_line_eV": 2.72, "relaxation_energy_eV": null, "mean_phonon_energy_meV": null, "huang_rhys_factor": null, "classical_barrier_to_nonradiative_capture_eV": null, "emission_peak_if_radiative_eV": null, "emission_width_at_300_K_eV": null}}, "structure": {"cell": {"a": 3.849, "c": 12.575}, "sites": [["Sr", "2a", 0, 0, 0], ["La", "2a", 0, 0, 0.2836], ["Ga", "2a", 0, 0, 0.6353], ["O", "2a", 0, 0, 0.4739], ["O", "2a", 0, 0, 0.8068], ["O", "4b", 0, 0.5, 0.147]], "relaxed_in": "r²SCAN", "starting_structure": "a calculated one from the Materials Project"}, "ground_state": {"method": "r²SCAN", "program": "our DFT code", "energy_above_hull_meV_per_atom": 0, "magnetic_order": "none"}, "notes_on_the_results": {"notes": ["Aligned by the mean electrostatic potential, HSE06's valence-band top lies 0.75 eV below r²SCAN's, and its conduction-band bottom 0.28 eV above r²SCAN's, whose gap is 3.76 eV with the supercell's settings. Unless it is said below, a deep level stays put while those edges move, so its depth changes by that edge's shift.", "The formation energies and levels are from single points in our DFT code with r²SCAN, at the same k-point, on the structures that VASP relaxed: the perfect cell's and the defect's at charges of +3, +2, +1, 0, −1 and −2. The elements' energies are our DFT code's too, as the chemical potentials are. The structures, the spins, the orbitals that decide which states count and the relaxation that follows a capture are VASP's. So are r²SCAN's own gap and band edges above. Any other structure's energy is VASP's, plus the two codes' difference at the nearest of those charges.", "At a charge of −1, with four unpaired electrons and 89% of the atoms' spin on one Fe, it has 6 O at 1.96 to 2.23 Å, where Ga had 6 O at 1.93 to 2.16 Å. At a charge of 0, with five unpaired electrons and 83% of the atoms' spin on one Fe, it has 6 O at 1.95 to 2.22 Å, where Ga had 6 O at 1.93 to 2.16 Å. At a charge of +1, with four unpaired electrons and 85% of the atoms' spin on one Fe, it has 6 O at 1.84 to 2.19 Å, where Ga had 6 O at 1.93 to 2.16 Å. At a charge of +2, with three unpaired electrons and 86% of the atoms' spin on one Fe, it has 6 O at 1.83 to 2.01 Å, where Ga had 6 O at 1.93 to 2.16 Å.", "At a charge of +1 the defect can capture an electron from the conduction-band bottom, which frees 2.72 eV. The energy that the atoms then give to phonons is too sensitive to the small forces that were left on the initial structure, so it isn't given, and nor is what follows from it. Any error in HSE06's gap passes into these energies. Transitions within Fe's own d or f shells weren't calculated.", "Where Fe has a partly filled d or f shell, its levels are less sure, since r²SCAN misplaces such a shell. The spin isn't settled, since with two unpaired electrons the charge of +1 lies only about 0.12 eV higher than with four. At a charge of +3 a state with four unpaired electrons lay lowest in PBEsol, but had some of its charge in a band. So the one that was kept, with no unpaired electrons, may be an excited state, and that charge more stable than it seems. Much of the conduction-band bottom lies on La, whose 4f levels r²SCAN misplaces, so the defect's levels are less sure than usual.", "With the Fermi level at the valence-band top, the formation energy is −2.04 eV at a charge of +3. By these runs that charge is never stable, and in a larger cell the defect may not keep it.", "O₂ is taken as no richer than at 1000 K and 1 bar, and all else is at 0 K. With the Fermi level less than 1.80 eV above the valence-band top, or less than 0.60 eV below the conduction-band bottom, its energy is below zero, so it would form until it had pushed the Fermi level back.", "At a charge of −2, where it isn't stable, the last carriers may be the band's own, which only so small a cell holds near the defect. Only the nearest neighbours are listed, so longer bonds may be left out. HSE06 often makes so wide a gap too narrow, by a few tenths of an eV or, in the widest, by over 2 eV, so levels may lie further from one edge or both than is given, and one just inside the true gap may be missed. The edges' error also passes into the formation energies of charged states, and of those with a shallow or localised carrier."]}, "run_times": {"this_property": ["Our DFT code, r²SCAN single point (7 atoms, 100 k-points): 5 s on 4 vCPUs (Intel Xeon).", "Our DFT code, HSE06 single point with band energies (7 atoms, 75 k-points, bands at 4 k-points): 23 s on 16 vCPUs (Intel Xeon).", "Our DFT code, r²SCAN single point with band energies (7 atoms, 243 k-points, bands at 4 k-points): 5 s on 4 vCPUs (Intel Xeon).", "Our DFT code, r²SCAN DFPT Γ-point phonons, permittivity and Born charges with their ground state (7 atoms, 100 k-points, further k-points of its own for the field's response): 29 s on 4 vCPUs (AMD EPYC).", "pydefect, finite-size charge corrections, 41 runs: 2 to 3 s each on 4 vCPUs, summing to 1.7 min.", "Our DFT code, r²SCAN single point, 7 runs (63 atoms, 1 k-point): from 24 s (charged cell) to 1.7 min on 4 vCPUs (Intel Xeon), summing to 6.6 min.", "Its runs, timed or not, include those on the perfect crystal, and any on an element, but not those behind its hull of competing phases."]}}